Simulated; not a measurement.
{"formula": "MgIn2Te4", "space_group": "P-42m", "property": "infrared spectrum", "method": {"name": "r²SCAN+rVV10, from the harmonic vibrations at Γ and the Born charges, with the response to a field in r²SCAN", "program": "dft", "known_error": "In our tests of r²SCAN on 200 measured infrared and Raman lines of 41 crystals, half of the frequencies were within 1.6% and nine in ten within 7%, soft ones worst, but no intensity was compared with a measurement."}, "notes": ["By symmetry, the optical modes are 2A1 + B1, seen in Raman spectra alone; 3B2 + 5E, seen in both Raman and infrared spectra; and 2A2, seen in neither.", "Only a few kinds of bond are examined in naming a mode's motion, so it may also stretch others.", "The lines are at their harmonic, transverse frequencies. Stability away from Γ wasn't calculated. Intensities are areas, averaged over directions and for a mole of the formula as it's written. A relative one has the largest as 100, and is null where symmetry forbids the line. Brackets give the direction of the field that is absorbed. Only the main shares of the kinetic energy are given.", "The values leave out spin–orbit coupling.", "The remaining notes are on the crystal's structure and ground state.", "The gap in r²SCAN+rVV10 is typically 20 to 30% too narrow, by our tests.", "With spin–orbit coupling a gap in r²SCAN+rVV10 is usually too narrow, so it needn't be nearer the real one than the gap without."], "caution": "Some of these results are doubtful; see the notes after them.", "values": {"infrared_active_lines": 8, "strongest_line_cm-1": 147, "its_intensity_km_per_mol": 324, "total_intensity_km_per_mol": 1200, "highest_polar_longitudinal_frequency_cm-1": 275, "lines": [{"frequency_cm-1": 42, "symmetry": "A2", "relative_intensity": null, "raman_active": false, "kinetic_energy": "Te 50%, In 50%"}, {"frequency_cm-1": 48, "symmetry": "E (⊥ c)", "relative_intensity": 2, "raman_active": true, "kinetic_energy": "Te 70%, In 22%"}, {"frequency_cm-1": 61, "symmetry": "E (⊥ c)", "relative_intensity": 5, "raman_active": true, "kinetic_energy": "Te 65%, In 35%"}, {"frequency_cm-1": 68, "symmetry": "B2 (∥ c)", "relative_intensity": 1, "raman_active": true, "kinetic_energy": "Te 91%"}, {"frequency_cm-1": 104, "symmetry": "A1", "relative_intensity": null, "raman_active": true, "kinetic_energy": "Te 100%"}, {"frequency_cm-1": 133, "symmetry": "A1", "relative_intensity": null, "raman_active": true, "kinetic_energy": "Te 100%"}, {"frequency_cm-1": 134, "symmetry": "B1", "relative_intensity": null, "raman_active": true, "kinetic_energy": "Te 100%", "motion": "stretches In–Te"}, {"frequency_cm-1": 147, "symmetry": "E (⊥ c)", "relative_intensity": 100, "raman_active": true, "kinetic_energy": "In 50%, Te 50%", "motion": "stretches In–Te"}, {"frequency_cm-1": 166, "symmetry": "A2", "relative_intensity": null, "raman_active": false, "kinetic_energy": "In 50%, Te 50%", "motion": "stretches In–Te"}, {"frequency_cm-1": 168, "symmetry": "E (⊥ c)", "relative_intensity": 41, "raman_active": true, "kinetic_energy": "In 61%, Te 39%", "motion": "stretches In–Te"}, {"frequency_cm-1": 179, "symmetry": "B2 (∥ c)", "relative_intensity": 76, "raman_active": true, "kinetic_energy": "In 64%, Te 33%", "motion": "stretches In–Te"}, {"frequency_cm-1": 224, "symmetry": "B2 (∥ c)", "relative_intensity": 50, "raman_active": true, "kinetic_energy": "Mg 85%", "motion": "stretches Mg–Te"}, {"frequency_cm-1": 266, "symmetry": "E (⊥ c)", "relative_intensity": 96, "raman_active": true, "kinetic_energy": "Mg 88%", "motion": "stretches Mg–Te"}]}, "structure": {"cell": {"a": 6.244, "c": 6.311}, "sites": [["Mg", "1a", 0, 0, 0], ["In", "2f", 0.5, 0, 0.5], ["Te", "4n", 0.2717, 0.2717, 0.2261]], "relaxed_in": "r²SCAN+rVV10", "starting_structure": "a calculated one from the Alexandria database"}, "ground_state": {"method": "r²SCAN+rVV10", "program": "dft", "energy_above_hull_meV_per_atom": 0, "magnetic_order": "none"}, "notes_on_the_results": {"notes": ["The second strongest line, at 266 cm⁻¹, is 96% as strong as the strongest, so a small error could make them change places.", "The Born charges, as means over directions and each element's atoms, are 1.93 for Mg, 2.73 for In and −1.85 for Te. A line's dipole needn't follow from the mean Born charges, since their principal values run from −2.62 to −0.92 for Te."]}, "run_times": {"this_property": ["r²SCAN+rVV10 finite-difference Γ-point phonons with their ground state (7 atoms, 5×5×5 k-mesh): 84 s on 16 vCPUs (Intel Xeon).", "r²SCAN DFPT permittivity and Born charges with their ground state (7 atoms, 5×5×5 k-mesh, further k-points of its own for the field's response): 62 s on 16 vCPUs (Intel Xeon).", "Together these used 39 vCPU-minutes."]}}